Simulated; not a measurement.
{"formula": "CsYMgSe3", "space_group": "P2_1/m", "property": "spin–orbit splittings at the band edges", "method": {"name": "r²SCAN with spin–orbit coupling", "program": "dft", "known_error": "In our tests on 11 semiconductors with no atom heavier than tellurium, r²SCAN's split-off energies were typically 5% under the measured ones (in Carrier and Wei, arXiv:cond-mat/0403409), while its gaps are usually too narrow, and its spin splittings have had only one test against measurement (Sakano et al., arXiv:1205.3005)."}, "notes": ["The bands, and so the gap, were made self-consistent with spin–orbit coupling, with no atom moved.", "The crystal has an inversion, which with time reversal keeps every level twofold, so no band's spins are split.", "The remaining notes are on the crystal's structure and ground state.", "The gap in r²SCAN+rVV10 is typically 20 to 30% too narrow, by our tests."], "caution": "Some of these results are doubtful; see the notes after them.", "values": {"r²SCAN_gap_without_the_coupling_eV": 2.74, "r²SCAN_gap_with_the_coupling_eV": 2.65, "valence_top_at": "Γ", "conduction_bottom_at": "Γ", "valence_spin_splitting_meV": 0, "valence_spin_splitting_coefficient_α_eV_Å": 0, "conduction_spin_splitting_meV": 0, "conduction_spin_splitting_coefficient_α_eV_Å": 0}, "structure": {"cell": {"a": 9.5, "b": 4.25, "c": 10.248, "beta": 110.24}, "sites": [["Cs", "2e", 0.2201, 0.25, 0.2451], ["Y", "2e", 0.6689, 0.25, 0.1305], ["Mg", "2e", 0.0841, 0.25, 0.6134], ["Se", "2e", 0.1231, 0.25, 0.8679], ["Se", "2e", 0.5214, 0.25, 0.8428], ["Se", "2e", 0.8024, 0.25, 0.4509]], "relaxed_in": "r²SCAN+rVV10", "starting_structure": "a calculated one from the Alexandria database"}, "ground_state": {"method": "r²SCAN+rVV10", "program": "dft", "energy_above_hull_meV_per_atom": 32, "magnetic_order": "none"}, "notes_on_the_results": {"notes": ["Without the coupling, the valence edge at Γ has three levels within 280 meV. With it, the second pair of levels there lies 169 meV lower than the first, and the third 443 meV lower. The closest fit to one threefold level has a split-off energy of 293 meV. That doesn't count as a value, since without the coupling another level lies only 180 meV beyond them, and may be among those pairs.", "Without the coupling, the conduction edge isn't a threefold level that lies clear of the other bands, so it gets no split-off energy.", "The remaining notes are on the crystal's structure and ground state.", "Another structure of this formula, one from OQMD in space group Cmcm, lies 20 meV per atom below the crystal."]}, "run_times": {"this_property": ["r²SCAN single point, 2 runs (12 atoms): 16 s (24 k-points) and 41 s (120 k-points) on 4 vCPUs (Intel Xeon).", "r²SCAN single point with band energies (12 atoms, 24 k-points, bands at 68 k-points): 13 s on 16 vCPUs (Intel Xeon).", "r²SCAN single point with band energies (12 atoms, 24 k-points, bands at 23 k-points): 27 s on 4 vCPUs (Intel Xeon).", "r²SCAN+SOC single point with band energies (12 atoms, 24 k-points, with a search for the band edges over many further k-points): 16 s on 16 vCPUs (Intel Xeon).", "Together these used 13 vCPU-minutes."]}}